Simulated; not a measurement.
{"material": "amorphous In₆₁Ge₂₅Zr₁₄ oxide", "nominal_atomic_percent": {"Ge": 9.28, "In": 22.63, "O": 62.89, "Zr": 5.19}, "how_its_cells_were_made": "The learned potential PET-MAD-S 1.6 cooled 6 melts of about 97 atoms (starting temperature 3500 to 4100 K) at 77 to 89 K/ps, with its pressure corrected to DFT's, to 45% of their starting temperature, and then to 300 K in a few ps. VASP, in r²SCAN+rVV10 without spin, then relaxed each glass's atoms and volume at 0 K. Springs kept the hot anions from pairing. So fast a quench leaves more disorder than a real glass has, and the composition may really crystallise or unmix.", "cell": "Number 6 of 6. One cell's values scatter about the glass's.", "atoms_in_the_cell": {"Ge": 9, "In": 22, "O": 61, "Zr": 5}, "structure": {"method": "A learned potential's quench, last relaxed in r²SCAN+rVV10 by our DFT code.", "cubic_cell_side_angstrom": 10.857, "positions_angstrom": {"Ge": [[8.1, 6.0, 4.01], [5.71, 7.87, 1.01], [5.84, 7.13, 9.07], [0.69, 0.76, 9.13], [0.45, 1.59, 4.93], [5.2, 1.36, 0.03], [6.16, 2.19, 6.88], [0.56, 6.6, 5.78], [0.53, 4.78, 7.95]], "In": [[3.07, 5.9, 10.33], [4.67, 5.92, 3.27], [9.47, 9.06, 3.77], [3.43, 4.25, 5.7], [6.32, 9.11, 4.02], [8.67, 3.79, 6.06], [3.32, 2.82, 8.69], [6.1, 9.92, 7.36], [5.91, 4.45, 0.36], [8.85, 3.31, 2.02], [9.42, 9.48, 9.89], [4.05, 10.5, 2.1], [3.24, 9.66, 9.62], [8.79, 6.53, 0.96], [8.68, 7.7, 6.93], [8.38, 2.08, 9.22], [1.16, 8.35, 0.9], [5.79, 2.28, 3.54], [7.84, 0.3, 1.38], [1.57, 9.06, 4.1], [9.32, 0.04, 6.55], [0.91, 5.58, 2.96]], "O": [[7.41, 8.11, 0.88], [10.04, 1.01, 8.29], [9.96, 3.86, 7.75], [1.86, 1.53, 5.98], [10.81, 8.11, 5.17], [2.11, 4.73, 1.25], [9.71, 1.28, 2.09], [2.35, 0.1, 3.33], [6.77, 2.67, 5.31], [2.3, 7.74, 10.15], [3.13, 9.37, 5.39], [7.63, 4.93, 1.41], [10.83, 10.7, 4.83], [2.25, 6.84, 5.9], [4.96, 4.01, 2.41], [7.84, 9.94, 2.97], [10.8, 6.42, 7.42], [4.66, 3.22, 7.16], [2.11, 4.25, 7.33], [4.23, 1.77, 1.49], [5.15, 0.15, 3.88], [1.8, 10.55, 8.4], [2.75, 4.8, 3.75], [6.39, 2.52, 10.34], [1.03, 5.12, 9.62], [4.66, 5.94, 5.36], [4.41, 6.5, 8.25], [9.55, 3.01, 10.71], [4.98, 0.78, 6.61], [2.52, 10.05, 0.76], [6.73, 5.91, 9.89], [4.02, 4.11, 10.18], [0.14, 10.84, 10.67], [7.04, 8.14, 8.23], [10.13, 7.82, 0.05], [7.15, 2.11, 2.08], [6.63, 6.83, 3.55], [8.24, 9.29, 5.54], [4.8, 6.32, 1.13], [4.13, 0.99, 9.55], [0.14, 5.2, 4.86], [0.12, 9.51, 2.37], [8.31, 6.04, 5.81], [5.1, 8.31, 10.26], [4.28, 9.14, 7.93], [9.29, 6.98, 3.1], [10.37, 4.85, 1.57], [4.93, 8.57, 2.44], [9.66, 9.2, 7.89], [3.8, 2.46, 4.34], [1.33, 2.42, 9.31], [0.96, 2.36, 3.42], [5.75, 10.7, 0.73], [7.37, 0.69, 7.42], [7.38, 3.21, 7.75], [5.67, 8.52, 5.81], [1.64, 2.2, 1.03], [1.82, 7.44, 2.71], [8.43, 4.27, 3.94], [9.73, 2.01, 5.57], [8.13, 0.16, 10.22]], "Zr": [[0.69, 0.62, 1.88], [3.49, 0.53, 5.28], [0.56, 3.67, 0.1], [2.93, 3.15, 2.42], [3.99, 7.64, 6.49]]}}, "density": {"method": "The volume that VASP's r²SCAN+rVV10 gave after the learned potential's quench.", "known_error": "It was 4% from the measured density (root mean square) in 45 oxide glasses and dense films.", "g_per_cm3": 5.98}, "thermal_conductivity": {"method": "Calculated by the harmonic theory of Allen and Feldman, in r²SCAN+rVV10 without spin, by our plane-wave PAW DFT code. That relaxed the cell's atoms again at its volume, to 0.003 eV/Å, and found its force constants by perturbation theory, at 500 eV and Γ. They were interpolated to 4×4×4 wavevectors, with the long-ranged forces of the Born charges. A mode's diffusivity sums its couplings to the others by the heat flux, and we gave that sum's delta function a Gaussian's standard deviation of 1.1 meV, which is four spacings of the lower half of the modes. The modes have Bose–Einstein statistics, and the structure is frozen at every temperature. Anharmonicity, the long free paths of sound waves, any electrons' heat and a film's interfaces are left out.", "known_error": "It usually reads low, and it failed its check on films. For about 55 bulk oxide glasses at room temperature, it gave a median 0.8 of the measured value, and 0.65 to 1.1 for eight in ten. About a quarter of those were measured as diffusivities, which we multiplied by our own heat capacities. For 19 oxide and nitride films the median was 0.8 too, but that range was 0.5 to 1.6, and it predicted the changes between one laboratory's films no better than assuming none. In–Zn and In–Ga–Zn oxides read 0.45 to 0.75, and no oxide of Hf or Zr could be checked. Other temperatures are nearly unchecked, and the cold values can be much lower still, as Si₃N₄'s was at 100 K.", "at_300_k_w_per_m_k": 0.706, "along_x_y_and_z_at_300_k_w_per_m_k": [0.709, 0.676, 0.733], "by_temperature_w_per_m_k": {"100 K": 0.402, "150 K": 0.525, "200 K": 0.609, "250 K": 0.666, "300 K": 0.706, "400 K": 0.755, "500 K": 0.781, "600 K": 0.797}}, "dielectric_response": {"method": "Perturbation theory in r²SCAN+rVV10 by our DFT code, on a shifted 2×2×2 mesh, with the ions' part from the harmonic modes at Γ. One soft mode can dominate that part in a cell.", "known_error": "These weren't themselves checked against measurements. In 356 oxide cells both constants were a median 2% above those of a method in VASP, whose static constant erred by about 25% against measured oxides. That one was 1.6 to 1.8 times too high for five of nine films with much La or Zr, and only 0.4 to 0.6 of the four highest measured constants, those of Nb₂O₅, SrTa₂O₆, LaLuO₃ and a bismuth borate.", "electronic_dielectric_constant": 4.06, "static_dielectric_constant": 15.6, "mean_born_charges_e": {"Ge": 3.38, "In": 3.32, "O": -2.1, "Zr": 4.95}}, "run_times": ["r²SCAN+rVV10 relaxation, perturbation theory with a field and Allen–Feldman sums in our DFT code (97 atoms): 595 s on 16 vCPUs (AMD EPYC)."]}